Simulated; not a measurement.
{"formula": "MgNiSi", "space_group": "Pnma", "property": "orbital make-up of the electronic states", "method": {"name": "r²SCAN, with Löwdin's projections of the states", "program": "our DFT code", "known_error": "In our tests on 61 crystals, our DFT code and VASP agreed within 0.05 eV on a centre and 1 point on a share nine times in ten, but another choice of orbitals often changes a share by 10 to 60% of itself, and typically moves a centre by 0.1 eV, or by 0.3 for an early metal's d and 0.7 for a metal's p."}, "notes": ["Our DFT code projects the states on free atoms' orbitals, made orthogonal by Löwdin's method, and our own script averages over energy, so counts and shares are approximate.", "A shell's centre is the mean energy of the middle 80% of its filled states, over all its element's atoms, and its marks are the means around their 10% and 90% points. Its count includes its share of the bonds, so a formally empty shell has one too.", "Energies are from the Fermi level, and states are counted down to −12 eV, or −17 for Si 3p. A shell may have gaps between its marks, so its centre is a mean and needn't be a level. Weight in a distant band can pull a mark far out, and the centre too.", "Densities of states are of both spins, and are converged to about 5%, except beside narrow peaks and in dips. Those at the Fermi level are averaged over about 0.1 eV, so beside a steep edge they take in its tail.", "The rest of the states lies in shells that aren't named, such as most elements' outer s, or in no orbital, as between the atoms. Most metals' empty p shells aren't projected on, so their neighbours' counts and shares take in part of that weight."], "values": {"filled_shells": {"Ni 3d": {"electrons_per_atom": 9.0, "centre_eV": -2.59, "lower_mark_eV": -4.1, "upper_mark_eV": -1.3}, "Si 3p": {"electrons_per_atom": 3.6, "centre_eV": -3.79, "lower_mark_eV": -6.2, "upper_mark_eV": -0.9}}, "states_at_the_fermi_level_per_eV_per_atom": 0.36, "mean_states_per_eV_per_atom_in_ranges_from_the_fermi_level": {"−1.5 to 0 eV": 0.43, "−0.3 to 0 eV": 0.31, "0 to 0.3 eV": 0.4, "0 to 1.5 eV": 0.34}, "shares_at_the_fermi_level_percent": {"Ni 3d": 40, "Si 3p": 40, "the rest": 20}, "states_at_the_fermi_level_per_eV_per_atom_of_its_element": {"Ni 3d": 0.44, "Si 3p": 0.44}}, "structure": {"cell": {"a": 6.351, "b": 3.957, "c": 6.715}, "sites": [["Mg", "4c", 0.0049, 0.25, 0.1858], ["Ni", "4c", 0.3461, 0.25, 0.9425], ["Si", "4c", 0.2036, 0.25, 0.6176]], "relaxed_in": "r²SCAN", "starting_structure": "a calculated one from the Open Quantum Materials Database"}, "ground_state": {"method": "r²SCAN", "program": "our DFT code", "energy_above_hull_meV_per_atom": 0, "magnetic_order": "none"}, "notes_on_the_results": {"notes": ["Within 1.5 eV of the Fermi level the density of states, per eV and atom and averaged over about 0.1 eV, is highest (0.64) at −1.15 eV. Within 1.5 eV of the Fermi level it is lowest (0.25) at the upper end of that range."]}, "run_times": {"this_property": ["Our DFT code, r²SCAN single point with density of states (12 atoms, 324 k-points, 1,870-point k-mesh for the density of states): 26 s on 16 vCPUs (AMD EPYC)."]}}